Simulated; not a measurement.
{"formula": "C12H10Cl2N6S2Zn", "space_group": "C2/c", "property": "Bader charges", "method": {"name": "r²SCAN+rVV10, with Bader's analysis of the density", "program": "our DFT code", "known_error": "In our tests on over 100 crystals, our DFT code's and VASP's mean charges of an element differed by 0.01 e in the median, and by about 0.3 e at most, in perchlorates, where our DFT code's match a calculation with all the electrons."}, "notes": ["Sites are numbered by element in the order of the structure's list, and are given only where an element's atoms differ by 0.05 e or more.", "A Bader charge is not an oxidation state: in a salt it's usually smaller, and in an alloy it also counts how the atoms share the space.", "Our own script averages the atoms' charges, and gives any maximum of the density on a bond between two like atoms of a non-metal or metalloid to those atoms.", "The remaining notes are on the crystal's structure and ground state.", "In a crystal of molecules, the gap in r²SCAN+rVV10 was typically 35 to 45% narrower than by G₀W₀ in our tests."], "values": {"mean_charges_e": {"Zn": 1.18, "C": 0.23, "N": -1.3, "H": 0.24, "S": 1.48, "Cl": -0.69}, "charges_of_unlike_sites_e": {"C1": 0.33, "C2": 0.0, "C3": 0.55, "C4": -0.03, "C5": 0.52, "C6": -0.02, "N1": -1.21, "N2": -1.35, "N3": -1.35, "H1": 0.46, "H2": 0.46, "H3": 0.1, "H4": 0.08, "H5": 0.09}, "mean_basin_volumes_Å3": {"Zn": 11.8, "C": 9.6, "N": 15.1, "H": 5.2, "S": 20.4, "Cl": 31.9}}, "structure": {"cell": {"a": 27.252, "b": 4.584, "c": 12.326, "beta": 102.48}, "sites": [["Zn", "4e", 0, 0.0673, 0.25], ["C", "8f", 0.097, 0.0275, 0.1968], ["C", "8f", 0.0979, 0.2046, 0.1077], ["C", "8f", 0.1373, 0.0484, 0.2903], ["C", "8f", 0.1377, 0.4053, 0.1096], ["C", "8f", 0.1779, 0.2494, 0.2908], ["C", "8f", 0.1776, 0.4318, 0.1984], ["N", "8f", 0.0563, 0.1638, 0.7013], ["N", "8f", 0.1426, 0.1099, 0.8833], ["N", "8f", 0.213, 0.2375, 0.386], ["H", "8f", 0.0414, 0.2561, 0.6259], ["H", "8f", 0.067, 0.3271, 0.758], ["H", "8f", 0.0679, 0.1921, 0.0342], ["H", "8f", 0.1355, 0.4592, 0.5367], ["H", "8f", 0.2079, 0.4148, 0.6982], ["S", "8f", 0.1947, 0.0067, 0.9633], ["Cl", "8f", 0.0348, 0.3418, 0.3966]], "relaxed_in": "r²SCAN+rVV10", "starting_structure": "a measured one from the Crystallography Open Database"}, "ground_state": {"method": "r²SCAN+rVV10", "program": "our DFT code", "energy_above_hull_meV_per_atom": 234, "magnetic_order": "none"}, "run_times": {"this_property": ["Our DFT code, r²SCAN+rVV10 single point with Bader charges (66 atoms, 60 k-points): 54 s on 16 vCPUs (Intel Xeon)."]}}